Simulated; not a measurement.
{"formula": "PtZnSn", "space_group": "Pnma", "property": "Mössbauer parameters", "of": {"nucleus": "119Sn"}, "method": {"name": "r²SCAN", "program": "dft", "known_error": "In our tests its isomer shifts missed 27 measured ones by 0.12 mm/s on average, and its splittings were typically a quarter off, and too large for tin(II)."}, "notes": ["The parameters are for atoms at rest. Velocities are for the γ ray of 23.87 keV. The splitting has the sign of eQVzz, for the excited level's tabulated quadrupole moment Q of −132 mb (Stone, IAEA, INDC(NDS)-0833, 2021).", "The isomer shift is against CaSnO₃ or SnO₂, from the density at the nucleus by a straight line that is fitted to the measured shifts of 27 sites. How well it ranks similar crystals hasn't been tested.", "Spin–orbit coupling is left out, which can move the gradients at and beside Pt and Sn. In our tests it moved some heavy elements' by next to nothing, and Bi's in Bi₂Se₃ by over half."], "caution": "The crystal's structure or ground state is in some doubt; see the notes after the results.", "structure": {"cell": {"a": 8.795, "b": 4.407, "c": 6.095}, "sites": [["Pt", "4c", 0.1192, 0.25, 0.2516], ["Zn", "4c", 0.3854, 0.25, 0.9936], ["Sn", "4c", 0.3644, 0.25, 0.5007]], "relaxed_in": "r²SCAN", "starting_structure": "a calculated one from the Alexandria database"}, "values": {"sites": {"Sn": {"isomer_shift_mm_per_s": 1.74, "quadrupole_splitting_mm_per_s": 0.36, "Vzz_1e21_V_per_m2": -4.22, "asymmetry": 0.33, "Vzz_axis": "towards a neighbouring Pt"}}}, "ground_state": {"method": "r²SCAN", "program": "dft", "energy_above_hull_meV_per_atom": 27, "magnetic_order": "none"}, "notes_on_the_results": {"notes": ["By Löwdin's projections, Sn's valence shell holds 1.54 s and 2.89 p electrons, of which the p orbital along the axis of Vzz holds 1.00 electrons, and the two across it 0.94 each on average. These counts move charge from anions to cations, so they compare only between sites with like neighbours, and to about 0.03 electron. In our tests an imbalance of under 0.2 electron followed the gradient poorly. In a few test crystals an s electron was worth about +3.6 mm/s of shift, and a p electron −0.4.", "The remaining notes are on the crystal's structure and ground state.", "Another structure of this formula, one from OQMD in space group F-43m, lies 19 meV per atom below the crystal."]}, "run_times": {"this_property": ["r²SCAN single point with electric field gradients (12 atoms, 800 k-points): 27 s on 16 vCPUs (Intel Xeon).", "r²SCAN single point with electric field gradients (12 atoms, 360 k-points): 22 s on 4 vCPUs (AMD EPYC).", "r²SCAN single point (12 atoms, 360 k-points): 72 s on 4 vCPUs (Intel Xeon).", "Together these used 13 vCPU-minutes."]}}